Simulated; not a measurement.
{"formula": "UO2(OH)2", "space_group": "Pbca", "property": "one free layer's structure and bands, and the energy to peel it off the crystal", "method": {"name": "r²SCAN+rVV10, with HSE06 for the gap that is marked so", "program": "dft", "known_error": "In our tests its exfoliation energies lay within the wide scatter of measurements for three crystals and 35% under the one measurement for a fourth, the gaps of 11 monolayers were on average a fifth narrower than tunnelling spectra give on a substrate (which itself narrows them), and the ionisation energies of three dichalcogenides were within 0.15 eV of the usual values on a substrate, so that with the narrow gaps their affinities came out 0.4 to 0.6 eV too large, while wide-gap BN's ionisation energy was 1.5 eV too small. Those tests were all without HSE06."}, "notes": ["The layers touch through hydrogen atoms and may be held by hydrogen bonds, which hold none of the crystals in our tests.", "The layer's other figures leave out spin–orbit coupling.", "The shortest contact between the crystal's layers is O–H.", "The layer was relaxed with about 14 Å of vacuum between its images, keeping its symmetry, and wasn't tested for distortions or unstable vibrations. Its cell is converged to about 0.3% by its stress, with any steps made between relaxations in fixed cells.", "The space group and the ground state are the bulk crystal's, as are the sizes of the errors in the later notes, though their warnings about the method hold for the layer too.", "The remaining notes are on the crystal's structure and ground state.", "Where empty 5f levels set the gap, that in r²SCAN+rVV10 can be far narrower than a hybrid functional's, and we haven't tested it against measurement.", "With spin–orbit coupling a gap in r²SCAN+rVV10 is usually too narrow, so it needn't be nearer the real one than the gap without."], "caution": "Some of these results are doubtful; see the notes after them.", "values": {"exfoliation_energy_meV_per_Å2": 37.5, "exfoliation_energy_meV_per_atom": 93, "layer_band_gap_eV": 2.96, "layer_gap_is_direct": true, "layer_valence_top_at": "S", "layer_conduction_bottom_at": "S", "layer_band_gap_hse06_eV": 4.91, "layer_band_gap_with_spin_orbit_eV": 2.45, "layer_ionisation_energy_eV": 7.6, "layer_electron_affinity_eV": 4.64, "layer_magnetic_order": "none", "layer_thickness_between_outermost_nuclei_Å": 3.24, "layer_strain_when_freed_percent": {"least": -5.3, "greatest": 4.3}, "layer_spacing_in_the_crystal_Å": 4.92, "shortest_contact_between_layers_Å": 1.77}, "structure": {"free_layer": {"layer_group_in_its_standard_setting": "p2_1/b11", "cell": {"a": 5.332, "b": 6.433, "gamma": 90.0}, "columns": ["element", "x", "y", "height_Å"], "atoms": [["U", 0.0, 0.0, 0.0], ["U", 0.5, 0.5, 0.0], ["O", 0.6688, 0.4652, -1.523], ["O", 0.8312, 0.9652, -1.523], ["O", 0.1638, 0.3027, -0.833], ["O", 0.3362, 0.8027, -0.833], ["O", 0.6638, 0.1973, 0.833], ["O", 0.8362, 0.6973, 0.833], ["O", 0.1688, 0.0348, 1.523], ["O", 0.3312, 0.5348, 1.523], ["H", 0.0748, 0.3502, -1.618], ["H", 0.4252, 0.8502, -1.618], ["H", 0.5748, 0.1498, 1.618], ["H", 0.9252, 0.6498, 1.618]], "relaxed_in": "r²SCAN+rVV10"}, "bulk_crystal": {"cell": {"a": 5.631, "b": 6.169, "c": 9.836}, "sites": [["U", "4a", 0, 0, 0], ["O", "8c", 0.146, 0.036, 0.1615], ["O", "8c", 0.1823, 0.1986, 0.4189], ["H", "8c", 0.1534, 0.1634, 0.323]], "relaxed_in": "r²SCAN+rVV10", "starting_structure": "a calculated one from the Materials Project"}}, "ground_state": {"method": "r²SCAN+rVV10", "program": "dft", "energy_above_hull_meV_per_atom": 13, "magnetic_order": "none"}, "notes_on_the_results": {"notes": ["Where the edges lie is less sure than the gap, since other valleys may come close.", "In HSE06, by the DFT code, at the same positions and without spin–orbit coupling, the layer's gap is 4.91 eV, direct or nearly so. Spin–orbit coupling, which is left out, may narrow this gap, as it does those of UO₃'s forms by 0.4 to 1.0 eV (Wei et al., 2025). Without it, HSE06's gaps for four of those are 0.3 to 1.3 eV wider than the measured ones. A uranyl group also absorbs light from about 2.5 eV (Skrodzki et al., 2018, Sci. Rep. 8, 11629), by an excitation within the group, which a band gap leaves out. The crystal's gap in HSE06 is 4.73 eV.", "In the DFT code's r²SCAN+rVV10, the layer's gap is 2.45 eV with spin–orbit coupling and 2.96 eV without.", "The remaining notes are on the crystal's structure and ground state.", "The crystal lies 13 meV per atom above another structure of this formula, one from the Materials Project in space group Cmce."]}, "run_times": {"this_property": ["r²SCAN+rVV10 single point, 5 runs: from 15 s (14 atoms, 12 k-points, cell with vacuum) to 31 s (28 atoms, 48 k-points) on 4 vCPUs (AMD EPYC), summing to 1.8 min.", "r²SCAN+rVV10 single point, 12 runs (28 atoms, 48 k-points): 9 to 18 s each on 16 vCPUs (AMD EPYC), summing to 2.6 min.", "r²SCAN+rVV10 relaxation in a fixed cell, 10 runs: from 9 s (14 atoms, 16 k-points, cell with vacuum, 4 steps) to 36 s (28 atoms, 48 k-points, 10 steps) on 16 vCPUs (AMD EPYC), summing to 3.0 min.", "r²SCAN+rVV10 single point with band energies, 4 runs (14 atoms): from 11 s (20 k-points, bands at 28 k-points, cell with vacuum) to 13 s (18 k-points, bands at 28 k-points) on 16 vCPUs (AMD EPYC), summing to 47 s.", "HSE06 single point with band energies (14 atoms, 18 k-points, bands at 1 k-point): 1.9 min on 32 vCPUs (AMD EPYC).", "HSE06 single point with band energies (28 atoms, 32 k-points, bands at 2 k-points): 1.9 min on 16 vCPUs (AMD EPYC).", "r²SCAN+rVV10+SOC single point with band energies, 2 runs (14 atoms, 12 k-points, cell with vacuum): 13 s (with a search for the band edges over many further k-points) and 17 s (bands at 13 k-points) on 16 vCPUs (AMD EPYC).", "Together these used 3.5 vCPU-hours."]}}